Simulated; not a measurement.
{"material": "amorphous Si₇₄Ca₂₆ oxide", "family": "silicate glasses and oxynitrides", "design": {"base": "Si", "second": "Ca", "second_percent": 26, "third": null, "third_percent": 0, "fourth": null, "fourth_percent": 0, "nitrogen": 0}, "nominal_atomic_percent": {"Ca": 9.49, "O": 63.5, "Si": 27.01}, "method": "One cell of this glass, which learned potentials quenched from the melt and DFT then relaxed. One cell's values scatter about the glass's. Springs kept the hot anions from pairing. So fast a quench leaves more disorder than a real glass has, and the composition may really crystallise or unmix. VASP then calculated the cells in r²SCAN+rVV10 at one k-point, without spin. A cell counts as relaxed if no force is over 0.15 eV/Å. A learned potential proposes how the ions follow a strain or a field, and directions in which it slides are pinned. That can leave one cell's modulus a fifth too high. The moduli are Voigt's averages, an upper bound. Neighbours are counted within 1.32 times the cation's usual distance to its three nearest anions, and their means are over the cations. The mean bond length averages each kind of bond's median. The formation energy is from the elements' crystals and molecules, whose runs had their own cutoff and k-meshes, with no correction. The electrons' responses are plain r²SCAN's. The spectrum is of independent electrons on a finer mesh, with the empty bands raised by HSE06's shift. Tauc's line is fitted where α is 30,000 to 200,000 per cm, and no gap is given where it ends well below the cells' lowest transitions. The index is at 633 nm, from ε∞ in a finite field, with that spectrum's dispersion.", "check_against_measurements": {"summary": "Against measurements on dense films and bulk glasses of oxides and oxynitrides, this method's mean error, and its root-mean-square error in a change, were: density 1% low and 5% (45 cases); Young's modulus 18% low and 21% (29 cases); index 1% high and 3% (34 cases); dielectric constant κ 3% low and 37% (76 cases); Tauc gap 13% low and 23% (31 cases, and 1 with no value). Over amorphous materials of all sorts, they were 1% high and 2% for 50 bond lengths, and 1% high and 13% for 53 coordination numbers. No formation energy or thermal conductivity was compared.", "properties": {"density": {"bar": "met", "least_change_taken_as_resolved": "12%"}, "Young's modulus": {"bar": "missed, with an error in a change of 21% (23% among films), against a bar of 11% and 64% for predicting no change", "least_change_taken_as_resolved": "26%"}, "refractive index": {"bar": "missed, with an error in a change of 4.1% among films, against a bar of 3.5% and 19% for predicting no change", "least_change_taken_as_resolved": "7%"}, "dielectric constant κ": {"bar": "missed, with an error in a change of 37% (45% among films), against a bar of 15% and 90% for predicting no change", "least_change_taken_as_resolved": "45%"}, "Tauc gap": {"bar": "missed, with an error in a change of 23%, against a bar of 9% and 39% for predicting no change", "least_change_taken_as_resolved": "26%"}, "mean bond length": {"bar": "missed, with an error in a change of 2.7% among films, against a bar of 2% and 22% for predicting no change", "least_change_taken_as_resolved": "4%"}, "mean coordination number": {"bar": "missed, with an error in a change of 13% (15% among films), against a bar of 10% and 69% for predicting no change", "least_change_taken_as_resolved": "17%"}}}, "atoms_in_the_cell": {"Ca": 9, "O": 63, "Si": 27}, "density_g_per_cm3": 2.562, "youngs_modulus_gpa": 77.34, "mean_coordination": 4.444, "mean_bond_length_angstrom": 1.872, "formation_energy_ev_per_atom": -3.097, "static_dielectric_constant": 5.753, "refractive_index": 1.557, "tauc_gap_ev": 6.956, "bulk_modulus_gpa": 51.672, "shear_modulus_gpa": 30.923, "electronic_dielectric_constant": 2.393, "hse06_gap_between_levels_at_gamma_ev": 5.781, "failures": [], "structure_from_the_learned_potential": {"cubic_cell_side_angstrom": 11.165, "positions_angstrom": {"Ca": [[7.065, 8.447, 9.572], [7.466, 5.795, 1.373], [0.339, 5.485, 1.802], [7.681, 1.414, 11.147], [4.726, 0.465, 9.255], [2.079, 2.654, 7.443], [7.389, 9.069, 2.421], [5.802, 9.313, 6.262], [3.47, 6.653, 0.787]], "O": [[0.692, 10.505, 10.275], [10.634, 5.197, 9.354], [5.008, 0.208, 6.884], [1.033, 3.376, 10.236], [5.746, 8.808, 4.123], [8.404, 5.588, 8.03], [1.964, 5.114, 8.55], [3.597, 8.52, 2.548], [5.267, 2.924, 2.321], [5.82, 4.24, 8.889], [2.275, 10.329, 4.076], [11.05, 8.348, 0.346], [2.962, 7.631, 8.221], [10.691, 3.2, 2.194], [2.473, 8.6, 10.646], [7.922, 10.648, 6.63], [3.811, 3.906, 4.31], [8.652, 2.084, 3.478], [4.629, 2.891, 7.027], [4.395, 6.495, 4.123], [8.767, 10.627, 4.036], [10.115, 0.649, 1.906], [10.232, 0.557, 5.941], [9.373, 7.521, 9.592], [7.103, 0.095, 9.134], [1.005, 8.025, 5.829], [10.512, 6.966, 7.378], [3.26, 3.133, 0.559], [4.833, 9.217, 9.408], [1.592, 9.88, 1.571], [6.968, 1.874, 7.029], [11.084, 2.972, 6.945], [0.868, 1.325, 3.519], [8.309, 8.599, 0.413], [6.476, 4.905, 6.419], [5.538, 1.938, 4.77], [9.637, 6.237, 0.777], [4.163, 6.005, 9.805], [9.8, 9.056, 5.857], [5.68, 7.27, 1.907], [2.601, 10.19, 8.524], [8.2, 3.368, 1.158], [2.622, 5.427, 2.417], [2.373, 1.294, 5.757], [3.422, 1.409, 3.318], [6.731, 6.388, 10.367], [0.616, 0.815, 8.069], [8.835, 4.741, 3.315], [5.518, 1.86, 11.004], [7.584, 0.142, 1.841], [9.222, 1.309, 8.192], [4.101, 5.42, 7.233], [2.007, 5.811, 4.896], [8.415, 7.264, 3.091], [10.718, 6.285, 4.168], [8.445, 6.253, 5.511], [5.433, 4.517, 0.351], [1.468, 5.863, 11.057], [0.169, 9.412, 7.965], [1.251, 7.927, 3.288], [1.217, 1.568, 0.86], [6.796, 7.529, 7.261], [2.775, 1.545, 9.674]], "Si": [[1.116, 9.333, 0.133], [10.943, 8.39, 6.799], [2.11, 2.33, 10.886], [0.97, 4.945, 9.868], [10.543, 1.544, 7.229], [9.728, 6.273, 8.608], [1.024, 10.577, 8.691], [2.224, 0.814, 4.277], [9.574, 7.671, 0.081], [3.292, 8.883, 9.221], [4.867, 2.998, 0.744], [3.259, 6.068, 8.429], [5.645, 5.294, 10.097], [3.231, 5.368, 3.89], [9.214, 10.536, 5.6], [5.31, 4.339, 7.349], [9.033, 3.346, 2.51], [8.74, 0.595, 2.826], [7.771, 0.687, 7.805], [0.212, 1.672, 2.107], [4.924, 7.762, 3.239], [9.067, 6.206, 4.046], [0.951, 6.998, 4.597], [2.184, 9.221, 2.928], [4.491, 2.552, 3.686], [7.489, 6.149, 6.797], [5.492, 1.627, 6.354]]}}, "structure_relaxed_by_dft": {"cubic_cell_side_angstrom": 11.13, "positions_angstrom": {"Ca": [[7.053, 8.471, 9.525], [7.435, 5.773, 1.362], [0.339, 5.469, 1.801], [7.724, 1.41, 11.068], [4.707, 0.462, 9.247], [2.068, 2.67, 7.399], [7.348, 9.062, 2.392], [5.756, 9.266, 6.242], [3.454, 6.656, 0.786]], "O": [[0.675, 10.517, 10.249], [10.575, 5.151, 9.325], [4.998, 0.181, 6.887], [1.009, 3.381, 10.296], [5.734, 8.78, 4.106], [8.357, 5.55, 7.989], [1.944, 5.064, 8.539], [3.58, 8.501, 2.547], [5.301, 2.897, 2.308], [5.811, 4.246, 8.833], [2.249, 10.285, 4.101], [11.002, 8.344, 0.346], [2.905, 7.6, 8.204], [10.666, 3.195, 2.211], [2.45, 8.604, 10.619], [7.899, 10.595, 6.601], [3.817, 3.867, 4.283], [8.622, 2.077, 3.487], [4.603, 2.876, 6.995], [4.363, 6.474, 4.13], [8.725, 10.58, 4.011], [10.102, 0.64, 1.924], [10.194, 0.564, 5.903], [9.336, 7.492, 9.554], [7.097, 0.04, 9.113], [1.043, 7.982, 5.833], [10.483, 6.932, 7.356], [3.296, 3.119, 0.562], [4.809, 9.177, 9.379], [1.567, 9.872, 1.589], [6.936, 1.856, 7.031], [11.036, 2.994, 6.897], [0.88, 1.343, 3.553], [8.275, 8.598, 0.4], [6.435, 4.892, 6.349], [5.54, 1.897, 4.756], [9.602, 6.218, 0.775], [4.144, 5.983, 9.776], [9.802, 9.02, 5.818], [5.64, 7.223, 1.895], [2.588, 10.174, 8.492], [8.192, 3.341, 1.148], [2.62, 5.399, 2.396], [2.44, 1.303, 5.747], [3.437, 1.366, 3.286], [6.721, 6.402, 10.318], [0.616, 0.836, 8.02], [8.79, 4.731, 3.316], [5.55, 1.842, 10.947], [7.557, 0.166, 1.811], [9.195, 1.292, 8.164], [4.063, 5.404, 7.197], [1.983, 5.741, 4.878], [8.372, 7.255, 3.059], [10.671, 6.271, 4.164], [8.405, 6.279, 5.492], [5.467, 4.497, 0.331], [1.448, 5.893, 11.014], [0.155, 9.389, 7.955], [1.245, 7.887, 3.285], [1.255, 1.554, 0.902], [6.74, 7.5, 7.249], [2.76, 1.564, 9.637]], "Si": [[1.096, 9.339, 0.142], [10.929, 8.356, 6.785], [2.119, 2.33, 10.879], [0.943, 4.93, 9.858], [10.502, 1.562, 7.183], [9.68, 6.236, 8.573], [1.013, 10.57, 8.662], [2.244, 0.807, 4.276], [9.536, 7.655, 0.077], [3.264, 8.858, 9.188], [4.906, 2.983, 0.73], [3.226, 6.038, 8.407], [5.644, 5.297, 10.048], [3.22, 5.326, 3.875], [9.191, 10.491, 5.57], [5.281, 4.329, 7.297], [9.006, 3.337, 2.514], [8.707, 0.597, 2.814], [7.747, 0.658, 7.783], [0.231, 1.671, 2.131], [4.901, 7.73, 3.233], [9.024, 6.206, 4.029], [0.951, 6.955, 4.596], [2.164, 9.194, 2.934], [4.505, 2.515, 3.661], [7.442, 6.13, 6.765], [5.462, 1.604, 6.342]]}}, "run_times": ["melt and quench on the learned potential PET-MAD-S 1.6 (with VASP's single points, to correct its pressure), 6 runs (99 to 101 atoms): 3,902 to 8,091 s each on 4 vCPUs (AMD EPYC, Intel Xeon).", "r²SCAN+rVV10 relaxation in VASP, 6 runs (99 to 101 atoms): 287 to 1,727 s each on 16 vCPUs (AMD EPYC, Intel Xeon).", "r²SCAN response to a field in VASP, 4 runs (99 to 101 atoms): 1,372 to 2,010 s each on 16 vCPUs (AMD EPYC).", "r²SCAN+rVV10 force constants in VASP, 4 runs (99 to 101 atoms): 505 to 826 s each on 16 vCPUs (AMD EPYC).", "r²SCAN+rVV10 elastic constants in VASP, 6 runs (99 to 101 atoms): 787 to 1,549 s each on 16 vCPUs (AMD EPYC, Intel Xeon).", "HSE06 levels in VASP, 4 runs (99 to 101 atoms): 225 to 303 s each on 16 vCPUs (AMD EPYC, Intel Xeon).", "r²SCAN optical spectrum in VASP, 4 runs (99 to 101 atoms): 447 to 1,911 s each on 16 vCPUs (AMD EPYC, Intel Xeon).", "r²SCAN response to a field in VASP (again, by damped steps, as the Born charges had missed their sum rule), 2 runs (99 to 101 atoms): 1,971 to 1,992 s each on 16 vCPUs (AMD EPYC)."]}